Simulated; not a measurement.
{"film": "amorphous In–Ga–Zn oxide (In:Ga:Zn = 1:2:1)", "defect": "a proton", "series": "Protons in whole cells of amorphous In–Ga–Zn oxides, from film to film", "method": "Plane-wave PAW DFT in our DFT code, at the one k-point (¼, ¼, ¼) and at the film's own fixed lattice. r²SCAN found the structures, with the middle of a smooth cutoff at 330 eV in the searches and then at 540 eV. HSE06, DD-PBE0 and HISS are single points at those structures, at 510 eV. DD-PBE0 has 1/ε∞ = 0.287 of exact exchange, by the film's calculated ε∞, and HISS is a double range-separated hybrid. An even number of electrons was relaxed without spin, and then tested for a lower magnetic state in r²SCAN, but not in the hybrids. \"HSE06, relaxed\" has each structure converged again in HSE06. The search alone was at the k-point (½, ½, ½). A site is named by the metals about its O in the perfect film. The proton was relaxed from three starts on every O, and from more on the lower ones, with no anneal of the film. The hydride was relaxed in holes throughout the cell, and again about the lowest. A minimum or a hop wasn't kept if its atoms that move over 0.5 Å are 20 or more, and form a chain across the cell, and so join their own images. A glass can relax for good when it's disturbed. So at low or limiting minima the defect was undone and the film relaxed, and any gain of over 0.05 eV was added back there, and at each minimum that is nearer to that film than to the first. That test can miss a gain, so a low site may still owe some of its depth to one. It can also find a gain that a form hadn't taken, which puts that form too high. At −1, H was also searched throughout the cell as a hydroxyl beside two electrons that metals trap, mostly by drawing two metals together as the O between them made way. That search was at (¼, ¼, ¼), and passed over any form whose undoing left the glass itself lower. Each such form has its own correction for images. It had no hops, so how fast it arises is unknown. Hops between those minima were then tried in rounds, the likeliest to carry the flow first, by nudged elastic bands or from guessed saddles, and each saddle was converged and relaxed down both sides. It gets the lesser of their gains, and lies no lower than either. A converged elastic band also joins its own ends, at its top, and a low one that failed to was run longer, with twice the images. A band can step over a narrow saddle or a gain, or pass through a minimum or a hop that spans the cell, and so may join its ends too low. The search paired only minima whose O lie within 3.5 Å in the perfect film, and tried at most two hops between two O. But the film can shift two O together, so a last stage also allowed pairs whose O lie further apart, and any hop that was guessed to be low. It tried those that were likely to lower the way across, in up to six rounds. The long-range barrier is the top of the lowest way that was found from a site to its own periodic image, over the cell's lowest site, without the zero-point energy. The diffusivity D is that of one defect in equilibrium on the whole periodic network, as the mean of three axes. The search aims at the lowest way in any direction, so D is often that of one channel, which repeats from cell to cell. Rates are from harmonic transition-state theory with quantum modes and no thermal expansion, times Skodje and Truhlar's tunnelling factor for a parabolic barrier. A prefactor is one saddle's rate divided by exp(−barrier/kT), so it includes the zero-point energy, which the barrier leaves out. Every method's rate has r²SCAN's prefactor, in which any other mode within 15 cm⁻¹ of zero counts as 15. The modes are the whole cell's, at the search's settings. A site's share of the time includes its vibrations' free energy, and a rate from the lowest site counts only for that site's share. Only the sites and saddles that matter most were converged at 540 eV, and have their own hybrids and modes. The rest keep the search's energies, moved as those moved on average, though a hybrid can reorder them by a few tenths of an eV. A linear fit of ours, of the hybrids' energies to interatomic distances, then picked any further minima of charge +1 that a hybrid might put under the lowest, and up to three of those were converged too. One was passed over if it lay in another relaxed film, or if its own or a neighbour's undoing showed a gain in r²SCAN, or by that fit one of over half its depth in a hybrid. No value is the fit's. It also picked saddles to converge, where their assumed heights made a hybrid's way across seem too low or too high. A step's free energy is never taken as lower than that of either end. Where unconverged minima more than halved D in that way, the weightiest were converged too. A missed hop would make D too low, and a missed deeper site too high. A real film also has rarer and deeper sites than one cell, and other defects that trap, so fewer defects should move more slowly there. A formation energy has the Fermi level at the same method's conduction edge, with the atoms at rest, counts O from ½O₂ and H from ½H₂, and has Kumagai and Oba's correction for a charge's images, as the mean over the cell's converged structures at that charge. The level is the Fermi level at which the lowest forms that were found at the two charges tie, wherever they lie in the cell. It's counted from that edge, so one in the gap is negative. D at the edge is for the Fermi level at the conduction edge, if the proton freely becomes the cell's lowest hydride or, where that was searched, its lowest hydroxyl beside two trapped electrons, which are assumed not to move. It counts H's own three modes in each. A hydride can in fact hop, which may raise it by several decades where the (+1/−1) level is in the gap, while a lower form at −1 would lower it. In, Ga and Zn count as bonded to O within 2.65, 2.35 and 2.5 Å, and to H within 2.45, 2.2 and 2.25. A bond to O is broken or made if it passes that by 0.15 Å on both sides.", "film's_making": "The film is modelled by 8 cubic, periodic and stoichiometric cells of 171 atoms, with no surface and no hydrogen of their own. A learned potential cooled each from a melt, at 10 K/ps from 1,900 to 700 K, at no pressure. r²SCAN relaxed the cells to zero pressure, though a cube keeps a shear stress of about 1 GPa, and aged them: it put a vacancy (neutral, and +2) or a proton at each O, or a hydride beside each metal atom, relaxed, undid that and relaxed again, and kept any form that was over 0.04 eV lower with no O–O or metal–metal bond. A wider search can still find lower ones. A sputtered or ALD film isn't made so, and its structure may differ.", "known_errors": "In six cells of different compositions, r²SCAN's search went on with more starts at every O and about 70% more hops, but within its limits on which minima it pairs. That moved the barrier by at most 0.04 eV (3%), and D at 300 °C by at most 0.4 of a decade. An anneal by a learned potential, of 32 ps at up to 900 K, then led to a deeper site in two, by 0.12 and 0.18 eV (9 and 15% of the barrier, and about a decade in D), or in all six, by up to 0.5, if changes that span the cell count. In 14 cells the lowest site and the two weightiest saddles were converged again in a cell eight times as large, in r²SCAN at the lower cutoff and with no new search. The heights of 27 saddles moved by 0.12 eV (root mean square; 9% of the mean barrier), and by up to 0.3, while 1 didn't converge. None of those cells was of lowered density. Some of a site's depth in a hybrid may be a gain of the film's that r²SCAN lacks. The remaining tests were of single hops in such films. At the full cutoff and with opposite finite differences, 12 hops' r²SCAN prefactors moved by 0.08 of a decade (root mean square; 20%), but the harmonic approximation itself wasn't tested. At the same structures, 31 r²SCAN barriers differed in VASP by 0.05 eV (root mean square; 6%). Against the RPA at the same structures, 36 barriers of defects with H were on average 12% lower in r²SCAN, and 7 to 8% in HSE06 and DD-PBE0, while HISS's scattered by 12%. For 24 of bare vacancies, the root mean square difference was 5% in HSE06 and DD-PBE0, 10% in r²SCAN and 14% in HISS.", "lab_check": "For H⁺ in crystalline In₂O₃, HSE06's diffusivity at 450 °C was 6 times the measured one, within our bar of 30 times, but its activation energy was 44% (0.21 eV) too high, which misses our bar of 25%. In amorphous InGaZnO₄, HSE06's diffusivity (a geometric mean of eight cells) was off from four measured ones by a factor of 12 (from the logarithms' root mean square), within the bar of 30, being about 12 times too low at 100 °C and 19 times too high at 400. Its activation energy was 54% (0.44 eV) over the slope through those four, which misses the bar of 25%, and the other methods' were 46 to 68% over. The search was widened after the first comparison, in which HSE06 had a factor of 14 and 61%. The four are from one study, by way of a later paper's figure, of films rich in H whose ratio we took to be 1:1:1, and don't lie on one line: deuterium's slope up to 200 °C is 0.89 eV, and H's from 300 °C is 1.29. In crystalline ZnO, where we set no bar as measured slopes disagree, HSE06's diffusivity at 300 °C was about 85 times two measured ones, which traps may lower. Models of films' anneals and transistors' drift that were built on like calculations have missed their tests against measurements.", "cell": {"name": "cell 2", "atoms": "In18 Ga36 Zn18 O99", "side_Å": 12.88, "film's_density_g/cm³": 5.66, "defects_per_cm³": "5e+20"}, "search": "447 relaxations and 362 tried hops (2 of them in the last stage) gave 409 minima and 255 saddles that were kept. Of those, 10 sites and 12 tops were converged at 540 eV and kept, which in r²SCAN at 300 °C have 100% of the defect's time and 67% of the resistance. The main ones are given.", "lowest_sites": [{"site": "O 98 (InGaZn)", "hydrogen": [{"nearest_O_Å": 1.003, "next_O_Å": 1.57, "between_those_O_Å": 2.51, "nearest_O's_metals": "Ga at 1.85 Å (4 O), In at 2.11 Å (6 O)", "Bader_charge_e": 0.65}], "film's_change": {"furthest_move": "O by 1.44 Å", "move_over_0.5_Å": "2 O and 1 Zn", "bonds_broken": "3 Zn–O", "bonds_made": "1 In–O and 1 Zn–O"}, "over_the_lowest_eV": {"r²SCAN": 0.0, "HSE06": 0.0, "DD-PBE0": 0.02, "HISS": 0.09, "HSE06, relaxed": 0.0}, "share_of_the_defect's_time_in_r²SCAN": {"100 °C": "13%", "400 °C": "7%"}, "notes": ["This site came from another search of the cell, and was added once this one had ended. No hop from it or form at −1 about it was tried here, so the long-range barrier and D hold only once it's in equilibrium with the other sites. The lowest way out of it that a search at a single site found was 0.93 eV high in r²SCAN."]}, {"site": "O 98 (InGaZn)", "hydrogen": [{"nearest_O_Å": 1.003, "next_O_Å": 1.54, "between_those_O_Å": 2.49, "nearest_O's_metals": "Ga at 1.85 Å (4 O), In at 2.08 Å (5 O)", "Bader_charge_e": 0.65}], "film's_change": {"furthest_move": "Zn by 0.75 Å", "move_over_0.5_Å": "2 Zn and 4 O", "bonds_broken": "1 In–O, 1 Ga–O and 3 Zn–O", "bonds_made": "1 Ga–O and 3 Zn–O"}, "over_the_lowest_eV": {"r²SCAN": 0.05, "HSE06": 0.07, "DD-PBE0": 0.12, "HISS": 0.3, "HSE06, relaxed": 0.06}, "share_of_the_defect's_time_in_r²SCAN": {"100 °C": "79%", "400 °C": "68%"}}, {"site": "O 83 (In2Ga)", "hydrogen": [{"nearest_O_Å": 0.966, "next_O_Å": 2.32, "between_those_O_Å": 3.19, "nearest_O's_metals": "In at 2.12 Å (6 O), In at 2.31 Å (6 O)", "Bader_charge_e": 0.58}], "film's_change": {"furthest_move": "O by 1.80 Å", "move_over_0.5_Å": "5 O", "bonds_broken": "1 In–O, 3 Ga–O and 2 Zn–O", "bonds_made": "4 In–O and 1 Ga–O"}, "over_the_lowest_eV": {"r²SCAN": 0.07, "HSE06": 0.0, "DD-PBE0": 0.0, "HISS": 0.0, "HSE06, relaxed": 0.01}, "share_of_the_defect's_time_in_r²SCAN": {"100 °C": "3%", "400 °C": "8%"}, "notes": ["This site came from another search of the cell, and was added once this one had ended. No hop from it or form at −1 about it was tried here, so the long-range barrier and D hold only once it's in equilibrium with the other sites. The lowest way out of it that a search at a single site found was 1.06 eV high in r²SCAN."]}], "lowest_way_across_in_r²SCAN": {"steps": 20, "sites": "O 135 (InGaZn2), O 138 (InGa2), O 130 (Ga3), O 77 (In2GaZn), O 130 (Ga3), O 169 (InGaZn2), O 160 (In2GaZn), O 141 (Ga2Zn), O 95 (InZn3), O 135 (InGaZn2)"}, "limiting_steps": [{"step": "the proton moves to another O", "top": "a saddle", "sites": ["InZn3", "InGaZn2"], "H_moves_Å": 1.97, "film's_change": {"furthest_move": "O by 0.82 Å", "move_over_0.5_Å": "1 O and 1 Zn", "bonds_broken": "2 In–O and 1 Zn–O", "bonds_made": "1 Zn–O"}, "hydrogen": [{"nearest_O_Å": 1.096, "next_O_Å": 1.34, "between_those_O_Å": 2.4, "nearest_O's_metals": "Ga at 1.88 Å (5 O), Zn at 2.04 Å (5 O), Zn at 2.13 Å (4 O)", "Bader_charge_e": 0.62}], "atoms_within_3.5_Å_of_the_moving_H_xyz": "H 0.00 0.00 0.00; O 0.64 0.85 -0.26; O -0.99 -0.69 0.59; Zn -1.03 1.27 1.00; Zn -0.67 -2.15 -0.66; Ga 2.38 0.33 0.21; O 1.88 -0.79 1.67; O -2.02 1.76 -0.61; In -1.25 0.90 -2.34; O -0.99 -1.22 -2.44; Zn 1.10 2.55 -1.29; O 0.89 -2.99 -0.07; Zn -2.81 -1.23 0.87; O -0.85 1.32 2.88; Ga 1.64 -2.56 1.55; O 0.71 1.42 -3.04", "imaginary_wavenumber_cm⁻¹": 175, "over_the_lowest_site_eV": {"r²SCAN": 1.39, "HSE06": 1.32, "DD-PBE0": 1.33, "HISS": 1.41, "HSE06, relaxed": 1.32}, "prefactor_from_r²SCAN's_lowest_site_THz": {"100 °C": 140.0, "200 °C": 98.0, "300 °C": 77.0, "400 °C": 65.0}, "share_of_the_network's_resistance_in_r²SCAN": {"100 °C": "44%", "400 °C": "30%"}, "sets_the_barrier_in": ["r²SCAN", "HSE06", "DD-PBE0", "HISS", "HSE06, relaxed"]}, {"step": "the proton moves to another O", "top": "a saddle", "sites": ["In2Zn", "InZn2"], "H_moves_Å": 1.86, "film's_change": {"furthest_move": "Zn by 0.25 Å"}, "hydrogen": [{"nearest_O_Å": 1.237, "next_O_Å": 1.25, "between_those_O_Å": 2.45, "nearest_O's_metals": "Zn at 1.90 Å (4 O), In at 2.21 Å (5 O), In at 2.27 Å (6 O)", "Bader_charge_e": 0.62}], "atoms_within_3.5_Å_of_the_moving_H_xyz": "H 0.00 0.00 0.00; O 1.13 -0.49 -0.09; O -0.95 0.81 -0.11; Zn 1.43 0.99 -1.26; O -0.82 -2.17 1.20; O -0.67 -1.49 -2.07; Zn -0.79 2.44 0.90; Ga -1.35 -2.41 -0.61; In -2.81 0.48 -0.86; In 1.45 -1.81 -1.91; In 2.39 -1.29 1.54; O 0.68 2.17 2.21; O -1.47 0.43 2.95; Ga -1.62 -1.38 2.64; O 0.62 2.35 -2.39; Ga 0.36 0.75 3.33", "imaginary_wavenumber_cm⁻¹": 1143, "over_the_lowest_site_eV": {"r²SCAN": 1.49, "HSE06": 1.49, "DD-PBE0": 1.5, "HISS": 1.49, "HSE06, relaxed": 1.46}, "prefactor_from_r²SCAN's_lowest_site_THz": {"100 °C": 400.0, "200 °C": 170.0, "300 °C": 100.0, "400 °C": 75.0}, "share_of_the_network's_resistance_in_r²SCAN": {"100 °C": "12%", "400 °C": "9%"}}, {"step": "the proton turns on its O", "top": "a shallow minimum, from which the path falls with no saddle", "sites": ["InGaZn2"], "H_moves_Å": 1.0, "film's_change": {"furthest_move": "O by 0.74 Å", "move_over_0.5_Å": "1 O and 1 Zn", "bonds_broken": "1 In–O"}, "hydrogen": [{"nearest_O_Å": 1.001, "next_O_Å": 1.65, "between_those_O_Å": 2.53, "nearest_O's_metals": "Ga at 1.89 Å (5 O), Zn at 2.07 Å (5 O), Zn at 2.12 Å (4 O)", "Bader_charge_e": 0.61}], "atoms_within_3.5_Å_of_the_moving_H_xyz": "H 0.00 0.00 0.00; O 0.51 0.86 -0.04; O -1.19 -0.80 0.81; Zn -1.20 1.09 1.17; Ga 2.27 0.34 0.41; Zn -0.85 -2.18 -0.49; O 1.75 -0.79 1.85; O -2.16 1.71 -0.43; In -1.48 0.89 -2.22; O -1.16 -1.23 -2.27; Zn 0.96 2.54 -1.16; O 0.76 -2.99 0.07; O 0.52 1.39 -2.86; O 3.13 -0.73 -0.83; Ga 1.48 -2.56 1.70; Zn -3.01 -1.30 1.04; O -1.00 1.30 3.03; O 2.79 1.91 -0.73", "over_the_lowest_site_eV": {"r²SCAN": 1.38, "HSE06": 1.31, "DD-PBE0": 1.31, "HISS": 1.38, "HSE06, relaxed": 1.3}, "share_of_the_network's_resistance_in_r²SCAN": {"100 °C": "8%", "400 °C": "4%"}}], "long-range_barrier_eV": {"r²SCAN": 1.39, "HSE06": 1.32, "DD-PBE0": 1.33, "HISS": 1.41, "HSE06, relaxed": 1.32}, "its_range_across_methods": {"eV": 0.09, "percent_of_their_mean": 7}, "that_barrier_plus_the_lowest_site's_formation_energy_eV": {"r²SCAN": 0.11, "HSE06": 0.27, "DD-PBE0": 0.68, "HISS": 0.55, "HSE06, relaxed": 0.31}, "level_(+1/−1)_between_the_lowest_forms,_with_H⁻_alone_at_−1,_from_the_conduction_edge_eV": {"r²SCAN": 1.03, "HSE06": 0.82, "DD-PBE0": 0.39, "HISS": 0.53, "HSE06, relaxed": 0.78}, "that_level_with_the_lower_of_H⁻_and_a_hydroxyl_beside_two_trapped_electrons_eV": {"r²SCAN": 0.71, "HSE06": 0.48, "DD-PBE0": 0.07, "HISS": 0.27, "HSE06, relaxed": 0.43}, "methods_agree_on_that_one's_sign": true, "diffusivity": {"100 °C": {"log10_of_D_in_cm²/s": {"r²SCAN": -19.9, "HSE06": -19.2, "DD-PBE0": -19.0, "HISS": -20.0, "HSE06, relaxed": -19.2}, "range_in_decades": 1.0, "log10_of_D_at_the_edge": "the same", "proton's_over_deuteron's_in_r²SCAN": 1.9}, "200 °C": {"log10_of_D_in_cm²/s": {"r²SCAN": -16.1, "HSE06": -15.6, "DD-PBE0": -15.5, "HISS": -16.2, "HSE06, relaxed": -15.6}, "range_in_decades": 0.7, "log10_of_D_at_the_edge": "the same", "proton's_over_deuteron's_in_r²SCAN": 1.8}, "300 °C": {"log10_of_D_in_cm²/s": {"r²SCAN": -13.7, "HSE06": -13.3, "HISS": -13.7, "HSE06, relaxed": -13.3}, "range_in_decades": 0.5, "log10_of_D_at_the_edge": "the same", "proton's_over_deuteron's_in_r²SCAN": 1.7}, "400 °C": {"log10_of_D_in_cm²/s": {"r²SCAN": -11.9, "HSE06": -11.7, "DD-PBE0": -11.6, "HISS": -12.0, "HSE06, relaxed": -11.7}, "range_in_decades": 0.4, "log10_of_D_at_the_edge": "the same", "proton's_over_deuteron's_in_r²SCAN": 1.6}}, "Arrhenius_fit_of_D": {"activation_energy_eV": {"r²SCAN": 1.33, "HSE06": 1.24, "DD-PBE0": 1.23, "HISS": 1.33, "HSE06, relaxed": 1.24}, "log10_of_D0_in_cm²/s": {"r²SCAN": -2.0, "HSE06": -2.4, "DD-PBE0": -2.4, "HISS": -2.0, "HSE06, relaxed": -2.4}}, "notes": ["In the search, the defect was undone at 68 minima of charge +1, and the film gained under 0.05 eV at each, in r²SCAN.", "Of the minima that held D down, 1 was converged and kept."], "run_times": ["rough r²SCAN relaxations of a search, in our DFT code, 72 runs (171 atoms): 49 to 265 s each on 4 vCPUs (AMD EPYC, Intel Xeon).", "rough r²SCAN searches for saddles, from guesses or nudged elastic bands, with their descents, in our DFT code, 120 runs (172 atoms): 617 to 3,974 s each on 4 vCPUs (AMD EPYC, Intel Xeon).", "rough r²SCAN nudged elastic bands with twice the images, and their saddles and descents, in our DFT code (172 atoms): 1,036 s on 8 vCPUs (AMD EPYC).", "rough r²SCAN searches for saddles, from guesses or nudged elastic bands, with their descents, in our DFT code, 2 runs (172 atoms): 229 to 322 s each on 8 vCPUs (Intel Xeon).", "rough r²SCAN relaxations of a search, in our DFT code, 3 runs (171 atoms): 62 to 81 s each on 8 vCPUs (AMD EPYC).", "r²SCAN relaxation and single point, in our DFT code, 8 runs (172 atoms): 12 to 20 s each on one H200.", "single points in HSE06, DD-PBE0, HISS, with the search for lower states, in our DFT code, 18 runs (172 atoms): 38 to 89 s each on one H200.", "HSE06 relaxation and single point, in our DFT code, 8 runs (172 atoms): 21 to 31 s each on one H200.", "the whole cell's rough r²SCAN force constants, by finite differences, in our DFT code, 17 runs (172 atoms): 123 to 175 s each on one H200.", "r²SCAN saddle search and single point, in our DFT code, 10 runs (172 atoms): 12 to 19 s each on one H200.", "HSE06 saddle search and single point, in our DFT code, 10 runs (172 atoms): 27 to 60 s each on one H200.", "the molecule H₂ in each method, in our DFT code (2 atoms): 43 s on one H200.", "r²SCAN relaxation and single point, in our DFT code, 9 runs (171 to 172 atoms): 14 to 24 s each on one H100.", "single points in HSE06, DD-PBE0, HISS, with the search for lower states, in our DFT code, 11 runs (171 to 172 atoms): 41 to 74 s each on one H100.", "HSE06 relaxation and single point, in our DFT code, 4 runs (172 atoms): 26 to 42 s each on one H100.", "the whole cell's rough r²SCAN force constants, by finite differences, in our DFT code, 4 runs (172 atoms): 143 to 158 s each on one H100.", "r²SCAN saddle search and single point, in our DFT code (172 atoms): 678 s on 8 vCPUs (Intel Xeon).", "HSE06 saddle search and single point, in our DFT code (172 atoms): 47 s on one H100.", "r²SCAN relaxation and single point, in our DFT code (172 atoms): 162 s on 8 vCPUs (AMD EPYC)."]}